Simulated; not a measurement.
{"formula": "CsIn2NpCl6", "space_group": "R3", "property": "magnetic ground state among collinear orders", "method": {"name": "r²SCAN+rVV10", "program": "dft", "known_error": "On compounds of Ce, Yb and the actinides in our tests, it told rightly whether a magnet has a net moment or is an antiferromagnet in 29 of 41, and gave moments to 30 of 43 that have no magnetic order."}, "notes": ["The moments are spins alone, and a site's is that within a sphere whose radius is about 0.4 of its atom's shortest bond.", "The values with spin–orbit coupling rest on a further run, with no atom moved and the spins started along c. All the others leave it out. A small change in an actinide's spin doesn't show that the coupling matters little.", "A partly filled 5f shell has several states in r²SCAN, and a calculation can end in one that is up to 0.1 eV per atom above the lowest, with another gap and another ranking of the magnetic orders.", "The moments on neptunium are the spins alone, without the orbital moment, which opposes the spin and is usually as large or larger. The real moments on neptunium, and their order, may be quite different, or they may vanish.", "r²SCAN puts the filled 5f levels of neptunium too high and the empty ones too low, so the real gap may be much wider than r²SCAN's, as it was by 1.5 to 2 eV in our tests of three dioxides."], "caution": "Some of these results are doubtful; see the notes after them.", "structure": {"cell": {"a": 8.076, "c": 17.9}, "sites": [["Cs", "3a", 0, 0, 0], ["In", "3a", 0, 0, 0.2464], ["In", "3a", 0, 0, 0.7661], ["Np", "3a", 0, 0, 0.5409], ["Cl", "9b", 0.0771, 0.3422, 0.1356], ["Cl", "9b", 0.1065, 0.7073, 0.3152]], "relaxed_in": "r²SCAN+rVV10", "starting_structure": "a calculated one from the Alexandria database"}, "values": {"magnetic_order": "ferromagnetic", "kind_of_order_is_decided_in_this_method": false, "net_moment_μB_per_formula_unit": 4.0, "magnetisation_T": 0.14, "site_moments_μB": {"Np": 3.67}, "with_spin_orbit": {"sizes_of_spin_moments_μB": {"Np": 3.53}, "net_spin_moment_μB_per_formula_unit": 3.88}, "without_it_on_the_same_k_points": {"sizes_of_spin_moments_μB": {"Np": 3.67}, "net_spin_moment_μB_per_formula_unit": 4.0}, "list_of_orders": [{"order": "parallel spins", "energy_meV_per_magnetic_atom": 0}, {"order": "spins opposed in 2/3 of the Np–Np pairs at 7.57 Å", "energy_meV_per_magnetic_atom": 0.1}, {"order": "spins opposed in 1/3 of the Np–Np pairs at 7.57 Å", "energy_meV_per_magnetic_atom": 0.2}, {"order": "spins opposed in all of the Np–Np pairs at 7.57 Å", "energy_meV_per_magnetic_atom": 0.7}]}, "ground_state": {"method": "r²SCAN+rVV10", "program": "dft", "energy_above_hull_meV_per_atom": 101}, "notes_on_the_results": {"notes": ["By their coarse meshes of k-points, the list's energies can be several meV off.", "The crystal's relaxation moved far from the starting structure.", "The magnetic order is undecided, since the lowest states are too close to rank with confidence. One of them has opposed spins and no net moment, and the values are for another. The spins lie 7.6 Å or more apart and hardly couple, so they would be paramagnetic at all but the lowest temperatures.", "This is the lowest state found from eight collinear starts. The list's distances and energies, per Np, are from rougher runs with fewer k-points, on the structure relaxed from parallel spins. With the full k-points, and relaxed only where that promised a gain, the best other state lies 0.1 meV per Np higher."]}}